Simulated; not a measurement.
{"formula": "Ba2Au5Bi3", "space_group": "Ibam", "property": "plasma frequency and Fermi velocity", "method": {"name": "r²SCAN+rVV10", "program": "The DFT code and BoltzTraP2 26.3.1", "known_error": "In our tests on 28 metals, its plasma frequencies missed the measured ones by 13% in the median and were mostly too high, most of all in the magnets Fe and FeSn, at 1.7 and 2.6 times the measured."}, "notes": ["BoltzTraP2 interpolated the bands from 497 irreducible k-points. The sums over the Fermi surface are at 300 K, without spin–orbit coupling. The plasma frequency is Drude's, unscreened. All electrons are taken to have one mean free path λ, which isn't calculated. Correlations that make electrons heavier are left out."], "structure": {"cell": {"a": 11.403, "b": 13.701, "c": 6.977}, "sites": [["Ba", "8j", 0.2344, 0.1273, 0], ["Au", "4a", 0, 0, 0.25], ["Au", "8g", 0, 0.2735, 0.25], ["Au", "8j", 0.1454, 0.3781, 0], ["Bi", "4b", 0.5, 0, 0.25], ["Bi", "8j", 0.1147, 0.8648, 0]], "relaxed_in": "r²SCAN+rVV10", "starting_structure": "a calculated one from the Alexandria database"}, "values": {"plasma_frequency_eV": 2.5, "rms_fermi_velocity_1e5_m_per_s": 4.69, "resistivity_times_mean_free_path_1e-16_ohm_m2": 39.8, "lowest_plasma_frequency_eV": 1.68, "highest_plasma_frequency_eV": 2.89, "resistivity_times_mean_free_path_along_best_axis_1e-16_ohm_m2": 29.2, "resistivity_times_mean_free_path_along_worst_axis_1e-16_ohm_m2": 76.0}, "ground_state": {"method": "r²SCAN+rVV10", "program": "dft", "energy_above_hull_meV_per_atom": 47, "magnetic_order": "none"}, "notes_on_the_results": {"notes": ["The plasma frequency is 2.89 eV along c, 2.74 along b and 1.68 along a, with a root mean square of 2.50. On their own k-mesh, these sums have 0.30 states per eV and atom at the Fermi level.", "The resistivity times λ is 29.2 × 10⁻¹⁶ Ω m² along c, 35.7 along b and 76.0 along a, with a harmonic mean of 39.8."]}, "run_times": {"this_property": ["r²SCAN+rVV10 single point with band energies, 7 runs (20 atoms, 96 k-points): from 41 s (bands at 31 k-points) to 2.9 min (bands at 320 k-points) on 16 vCPUs (Intel Xeon), summing to 13 min.", "BoltzTraP2, band interpolation and Boltzmann transport, 4 runs (20 atoms, 6 bands): from 2 s (31 irreducible k-points) to 4 s (497 irreducible k-points) on 4 vCPUs (AMD EPYC), summing to 11 s.", "Together these used 3.5 vCPU-hours."]}}